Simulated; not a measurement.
{"formula": "Y2Rh2Al", "space_group": "Immm", "property": "orbital make-up of the electronic states", "method": {"name": "r²SCAN, with Löwdin's projections of the states", "program": "our DFT code", "known_error": "In our tests on 61 crystals, our DFT code and VASP agreed within 0.05 eV on a centre and 1 point on a share nine times in ten, but another choice of orbitals often changes a share by 10 to 60% of itself, and typically moves a centre by 0.1 eV, or by 0.3 for an early metal's d and 0.7 for a metal's p."}, "notes": ["Our DFT code projects the states on free atoms' orbitals, made orthogonal by Löwdin's method, and our own script averages over energy, so counts and shares are approximate.", "A shell's centre is the mean energy of the middle 80% of its filled states, over all its element's atoms, and its marks are the means around their 10% and 90% points. Its count includes its share of the bonds, so a formally empty shell has one too.", "Energies are from the Fermi level, and states are counted down to −12 eV, or −17 for Y 4d and Al 3p. A shell may have gaps between its marks, so its centre is a mean and needn't be a level. Weight in a distant band can pull a mark far out, and the centre too.", "Densities of states are of both spins, and are converged to about 5%, except beside narrow peaks and in dips. Those at the Fermi level are averaged over about 0.1 eV, so beside a steep edge they take in its tail.", "The rest of the states lies in shells that aren't named, such as most elements' outer s, or in no orbital, as between the atoms. Most metals' empty p shells aren't projected on, so their neighbours' counts and shares take in part of that weight.", "The d shell of Y is wide enough to take in part of the neighbours' states, so its weight in the filled states and at the Fermi level can be too high."], "values": {"filled_shells": {"Y 4d": {"electrons_per_atom": 1.9, "centre_eV": -2.45, "lower_mark_eV": -4.7, "upper_mark_eV": -0.4}, "Rh 4d": {"electrons_per_atom": 8.5, "centre_eV": -2.65, "lower_mark_eV": -3.9, "upper_mark_eV": -1.4}, "Al 3p": {"electrons_per_atom": 2.1, "centre_eV": -3.01, "lower_mark_eV": -4.5, "upper_mark_eV": -0.5}}, "states_at_the_fermi_level_per_eV_per_atom": 0.5, "mean_states_per_eV_per_atom_in_ranges_from_the_fermi_level": {"−1.5 to 0 eV": 0.56, "−0.3 to 0 eV": 0.43, "0 to 0.3 eV": 0.62, "0 to 1.5 eV": 0.74}, "shares_at_the_fermi_level_percent": {"Y 4d": 41, "Rh 4d": 24, "Al 3p": 22, "the rest": 13}, "states_at_the_fermi_level_per_eV_per_atom_of_its_element": {"Y 4d": 0.52, "Rh 4d": 0.3, "Al 3p": 0.54}}, "structure": {"cell": {"a": 4.086, "b": 5.827, "c": 8.434}, "sites": [["Y", "4i", 0, 0, 0.3008], ["Rh", "4g", 0, 0.2548, 0], ["Al", "2b", 0, 0.5, 0.5]], "relaxed_in": "r²SCAN", "starting_structure": "a calculated one, made by putting other elements into a structure from the Materials Project or the Crystallography Open Database and relaxing it with the learned potential PET-OMat"}, "ground_state": {"method": "r²SCAN", "program": "our DFT code", "energy_above_hull_meV_per_atom": 0, "magnetic_order": "none"}, "notes_on_the_results": {"notes": ["Within 1.5 eV of the Fermi level the density of states, per eV and atom and averaged over about 0.1 eV, is highest (0.95) at +0.50 eV. Within 1.5 eV of the Fermi level it is lowest (0.41) at −0.25 eV."]}, "run_times": {"this_property": ["Our DFT code, r²SCAN single point with density of states (5 atoms, 11×11×11 k-mesh, 20×20×20 k-mesh for the density of states): 27 s on 16 vCPUs (AMD EPYC)."]}}